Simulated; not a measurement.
{"formula": "Ru2ZnSi", "space_group": "Cmcm", "property": "orbital make-up of the electronic states", "method": {"name": "r²SCAN, with Löwdin's projections of the states", "program": "our DFT code", "known_error": "In our tests on 61 crystals, our DFT code and VASP agreed within 0.05 eV on a centre and 1 point on a share nine times in ten, but another choice of orbitals often changes a share by 10 to 60% of itself, and typically moves a centre by 0.1 eV, or by 0.3 for an early metal's d and 0.7 for a metal's p."}, "notes": ["Our DFT code projects the states on free atoms' orbitals, made orthogonal by Löwdin's method, and our own script averages over energy, so counts and shares are approximate.", "A shell's centre is the mean energy of the middle 80% of its filled states, over all its element's atoms, and its marks are the means around their 10% and 90% points. Its count includes its share of the bonds, so a formally empty shell has one too.", "In our tests against measurement (in arXiv:1505.05245 and arXiv:2007.11150), r²SCAN put the d states of Zn and Cd 1.6 to 3.2 eV too high.", "Energies are from the Fermi level, and states are counted down to −12 eV, or −17 for Zn 3d and Si 3p. A shell may have gaps between its marks, so its centre is a mean and needn't be a level. Weight in a distant band can pull a mark far out, and the centre too.", "Densities of states are of both spins, and are converged to about 5%, except beside narrow peaks and in dips. Those at the Fermi level are averaged over about 0.1 eV, so beside a steep edge they take in its tail.", "The rest of the states lies in shells that aren't named, such as most elements' outer s, or in no orbital, as between the atoms. Most metals' empty p shells aren't projected on, so their neighbours' counts and shares take in part of that weight."], "structure": {"cell": {"a": 2.919, "b": 10.508, "c": 6.98}, "sites": [["Ru", "8f", 0, 0.1342, 0.0161], ["Zn", "4c", 0, 0.4801, 0.25], ["Si", "4c", 0, 0.7302, 0.25]], "relaxed_in": "r²SCAN", "starting_structure": "a calculated one from the Alexandria database"}, "values": {"filled_shells": {"Ru 4d": {"electrons_per_atom": 7.6, "centre_eV": -2.65, "lower_mark_eV": -5.7, "upper_mark_eV": -0.7}, "Zn 3d": {"electrons_per_atom": 9.9, "centre_eV": -7.26, "lower_mark_eV": -7.5, "upper_mark_eV": -6.5}, "Si 3p": {"electrons_per_atom": 2.6, "centre_eV": -4.55, "lower_mark_eV": -7.6, "upper_mark_eV": -1.9}}, "states_at_the_fermi_level_per_eV_per_atom": 0.41, "mean_states_per_eV_per_atom_in_ranges_from_the_fermi_level": {"−1.5 to 0 eV": 0.79, "−0.3 to 0 eV": 0.41, "0 to 0.3 eV": 0.39, "0 to 1.5 eV": 0.47}, "shares_at_the_fermi_level_percent": {"Ru 4d": 80, "Si 3p": 6, "Zn 3d": 1, "the rest": 13}, "states_at_the_fermi_level_per_eV_per_atom_of_its_element": {"Ru 4d": 0.66, "Zn 3d": 0.015, "Si 3p": 0.095}}, "ground_state": {"method": "r²SCAN", "program": "our DFT code", "energy_above_hull_meV_per_atom": 31, "magnetic_order": "none"}, "notes_on_the_results": {"notes": ["Within 1.5 eV of the Fermi level the density of states, per eV and atom and averaged over about 0.1 eV, is highest (1.06) at −0.75 eV. Within 1.5 eV of the Fermi level it is lowest (0.34) at the upper end of that range."]}, "run_times": {"this_property": ["Our DFT code, r²SCAN single point with density of states (8 atoms, 845 k-points, 5,290-point k-mesh for the density of states): 27 s on 16 vCPUs (AMD EPYC)."]}}